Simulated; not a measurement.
{"formula": "La2AgAuSn2", "space_group": "P3m1", "property": "band gap", "method": {"name": "HSE06, without phonons or spin–orbit coupling, but for the values that name the coupling", "program": "dft", "known_error": "In our tests HSE06 closed several narrow gaps, of up to 0.3 eV, and an optical one of 0.75 eV. A zero can also be false where the real crystal has a lower symmetry."}, "values": {"band_gap_eV": 0.0, "band_gap_with_spin_orbit_eV": 0.0}, "structure": {"cell": {"a": 4.791, "c": 8.016}, "sites": [["La", "1a", 0, 0, 0], ["La", "1a", 0, 0, 0.4965], ["Ag", "1b", "1/3", "2/3", 0.7061], ["Au", "1c", "2/3", "1/3", 0.2026], ["Sn", "1b", "1/3", "2/3", 0.2776], ["Sn", "1c", "2/3", "1/3", 0.7755]], "relaxed_in": "r²SCAN", "starting_structure": "a calculated one from the Open Quantum Materials Database"}, "ground_state": {"method": "r²SCAN", "program": "dft", "energy_above_hull_meV_per_atom": 1, "band_gap_eV": 0.0, "band_gap_with_spin_orbit_eV": 0.0, "magnetic_order": "none"}, "notes_on_the_results": {"notes": ["The valence and conduction bands overlap, by at least 0.46 eV.", "When HSE06 is made self-consistent with spin–orbit coupling, any gap is still under 0.05 eV."]}, "run_times": {"this_property": ["HSE06 single point with band energies (6 atoms, 144 k-points, bands at 2 k-points): 40 s on 16 vCPUs (AMD EPYC).", "HSE06+SOC single point with band energies (6 atoms, 144 k-points, bands at 1 k-point): 4.3 min on 16 vCPUs (AMD EPYC).", "Together these used 80 vCPU-minutes."]}}